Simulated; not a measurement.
{"formula": "Y4AgBiS8", "space_group": "R3m", "property": "effective masses", "method": {"name": "r²SCAN+rVV10 without spin–orbit coupling or phonons, as the bare bands' conductivity masses, averaged over each edge's carriers at 300 K", "program": "The DFT code and BoltzTraP2 26.3.1", "known_error": "Without spin–orbit coupling, masses in compounds of Tl, Pb, Bi, Po or At can be far off, and in our tests on two lead chalcogenides were about four times the measured ones or more."}, "notes": ["A carrier's mass is the harmonic mean over directions.", "The distance to the next band is the least at one k-point, among the states within 0.1 eV of the edge.", "Spin–orbit coupling on its heavy atoms can change the masses markedly.", "Coordinates of k are in the reciprocal axes of the conventional cell.", "The remaining notes are on the crystal's structure and ground state.", "r²SCAN+rVV10 puts Cu's and Ag's filled d levels too high, so such a compound's gap is typically 0.6 to 1.1 eV too narrow, and can close.", "With spin–orbit coupling a gap in r²SCAN+rVV10 is usually too narrow, so it needn't be nearer the real one than the gap without."], "structure": {"cell": {"a": 7.982, "c": 19.795}, "sites": [["Ag", "3a", 0, 0, 0], ["Y", "3a", 0, 0, 0.2557], ["Y", "9b", 0.1708, 0.8292, 0.4626], ["Bi", "3a", 0, 0, 0.6383], ["S", "3a", 0, 0, 0.3885], ["S", "3a", 0, 0, 0.871], ["S", "9b", 0.1599, 0.8401, 0.7172], ["S", "9b", 0.1748, 0.8252, 0.2074]], "relaxed_in": "r²SCAN+rVV10", "starting_structure": "a calculated one from the Alexandria database"}, "values": {"electron_mass_mₑ": 0.76, "electron_masses_by_direction_mₑ": {"in the ab plane": 0.72, "along c": 0.88}, "electron_density_of_states_mass_mₑ": 1.2, "effective_density_of_conduction_states_at_300_K_per_cm3": 3.1e+19, "conduction_bottom_at": "Γ", "distance_to_the_next_conduction_band_eV": 0.0, "hole_mass_mₑ": 1.0, "hole_masses_by_direction_mₑ": {"in the ab plane": 3.0, "along c": 0.44}, "hole_density_of_states_mass_mₑ": 2.8, "effective_density_of_valence_states_at_300_K_per_cm3": 1.2e+20, "valence_top_at": "near k = (0.09, 0.09, 1.5)", "distance_to_the_next_valence_band_eV": 0.29}, "ground_state": {"method": "r²SCAN+rVV10", "program": "dft", "energy_above_hull_meV_per_atom": 63, "magnetic_order": "none"}, "run_times": {"this_property": ["r²SCAN+rVV10 single point with band energies, 5 runs (14 atoms, 3×3×3 k-mesh): from 9 s (bands at 28 k-points) to 49 s (bands at 320 k-points) on 16 vCPUs (AMD EPYC), summing to 2.3 min.", "r²SCAN+rVV10 single point with band energies, 2 runs (14 atoms, 3×3×3 k-mesh): 9 s (bands at 1 k-point) and 21 s (bands at 25 k-points) on 4 vCPUs (AMD EPYC).", "BoltzTraP2, band interpolation and Boltzmann transport (14 atoms, 6 bands, 447 irreducible k-points): 17 s on 4 vCPUs (AMD EPYC).", "Together these used 40 vCPU-minutes."]}}